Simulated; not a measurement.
{"formula": "Mg2Rh5GeB2", "space_group": "P4/mbm", "property": "relaxed structure and formation energy", "method": {"name": "r²SCAN", "program": "dft", "known_error": "On alloys and other crystals with few anions or none in our tests, it missed measured formation enthalpies by 0.05 eV per atom and volumes by 1.5% on average. Its competing phases and elements may have used one too. Put on one zero, their energies agreed within 0.13 meV per atom in nine of ten, but about one magnetic run in fifty ended in another state."}, "notes": ["A learned potential took the relaxation's first steps, and DFT finished it. No distortion of lower symmetry was looked for, except any that an order of spins or orbitals brings, so the crystal may be unstable against one.", "The hull is built from a list of measured and predicted phases of these elements, in the same method. Most of those were relaxed by a learned potential and then loosely by DFT, which in a few left the potential's cell as it was.", "In our tests the cohesive energies of 22 transition metals missed by 0.4 eV per atom on average, and a compound carries its elements' errors in proportion.", "The states at the Fermi level are averaged over about 0.1 eV.", "A label such as Rh1 counts that element's sites, in the structure's order.", "Our list of phases has no other structure of this formula, so none was compared."], "structure": {"cell": {"a": 9.331, "c": 2.909}, "sites": [["Mg", "4g", 0.1746, 0.6746, 0], ["Rh", "2c", 0, 0.5, 0.5], ["Rh", "8j", 0.0726, 0.2131, 0.5], ["Ge", "2a", 0, 0, 0], ["B", "4g", 0.375, 0.875, 0]], "relaxed_in": "r²SCAN", "before_relaxation": {"source": "a measured one from the Crystallography Open Database", "space_group": "P4/mbm", "cell": {"a": 9.317, "c": 2.906}, "sites": [["Mg", "4g", 0.1746, 0.6746, 0], ["Rh", "2c", 0, 0.5, 0.5], ["Rh", "8j", 0.0722, 0.2125, 0.5], ["Ge", "2a", 0, 0, 0], ["B", "4g", 0.3754, 0.8754, 0]]}}, "values": {"formation_energy_eV_per_atom": -0.681, "energy_above_hull_meV_per_atom": 0, "cohesive_energy_eV_per_atom": 5.37, "band_gap_eV": 0.0, "states_at_fermi_level_per_eV_per_atom": 0.19, "unenhanced_sommerfeld_coefficient_mJ_per_K2_per_mol_of_atoms": 0.45, "density_g_per_cm3": 8.62, "volume_Å3_per_atom": 12.67, "magnetic_order": "none", "dimensions_of_bonding": 3, "is_polar": false, "nearest_neighbours_Å": {"Rh–B": 2.15, "Rh–Ge": 2.56, "Mg–B": 2.65}, "neighbours": {"Mg": "3 B (1 at 2.65 and 2 at 2.83 Å), 10 Rh (2 at 2.72, 4 at 2.79 and 4 at 2.92 Å) and 2 Mg at 2.91 Å", "Rh1": "4 B at 2.20 Å, 4 Mg at 2.72 Å and 6 Rh (4 at 2.76 and 2 at 2.91 Å)", "Rh2": "2 B at 2.15 Å (85° apart), 2 Ge at 2.56 Å, 6 Rh at 2.76 to 2.97 Å and 4 Mg (2 at 2.79 and 2 at 2.92 Å)", "Ge": "8 Rh at 2.56 Å and 2 Ge at 2.91 Å", "B": "6 Rh (4 at 2.15 and 2 at 2.20 Å) and 3 Mg (1 at 2.65 and 2 at 2.83 Å)"}, "shortest_distances_of_other_pairs_Å": {"Mg–Ge": 3.45}, "lowest_mixture_of_other_formulas": [{"formula": "Mg2Rh5B3", "space_group": "P4/mbm", "share_of_atoms": 0.667, "formation_energy_eV_per_atom": -0.557, "structure_is_by_analogy": true}, {"formula": "MgRh2Ge", "space_group": "Fm-3m", "share_of_atoms": 0.267, "formation_energy_eV_per_atom": -0.639, "structure_is_from": "the Materials Project"}, {"formula": "RhGe", "space_group": "Pnma", "share_of_atoms": 0.067, "formation_energy_eV_per_atom": -0.558, "structure_is_from": "the Materials Project"}], "energy_above_that_mixture_meV_per_atom": -102}, "measured": ["Measured at an unlisted temperature: a = 9.317 Å and c = 2.906 Å (Nagelschmitz et al., Zeitschrift für anorganische und allgemeine Chemie, 2001; COD 1510707). The relaxed volume is 0.4% larger. In the measured cell, the relaxed fractional coordinates put every atom within 0.01 Å of its measured place.", "Measured: volume 12.61 Å³/atom (diffraction)."], "notes_on_the_results": {"notes": ["The formation energy is relative to hcp Mg, fcc Rh, diamond Ge and α-rhombohedral B.", "The relaxed crystal is itself among the listed phases, one from the Materials Project, and the Materials Project or the COD lists a sample in its space group.", "No lower state came from starting with parallel spins.", "Its electrons could fill whole bands, but these overlap the next by at least 1.65 eV."]}, "run_times": {"relaxation_and_ground_state": ["r²SCAN single point, 4 runs (20 atoms): from 13 s (126 k-points, light settings) to 25 s (126 k-points, spin-polarised, light settings) on 4 vCPUs (AMD EPYC), summing to 78 s.", "r²SCAN single point (20 atoms, 352 k-points): 10 s on 16 vCPUs (AMD EPYC).", "r²SCAN relaxation (20 atoms, 144 k-points, 7 steps): 10 s on 16 vCPUs (AMD EPYC).", "r²SCAN single point with band energies (20 atoms, 162 k-points, bands at 109 k-points): 16 s on 16 vCPUs (AMD EPYC).", "Together these used 15 vCPU-minutes."]}}